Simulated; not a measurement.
{"property": "charge levels of a point defect", "host": "rutile TiO₂", "formula": "TiO2", "space_group": "P4_2/mnm", "defect": "a vacancy of O", "symbol": "v_O", "method": "The defects' values and the gaps are calculated by DFT, and not measured. The main ones are the hybrid HSE06's, with r²SCAN's beside them where those were obtained. The program is the DFT code (and for some runs version 0.2.0), a plane-wave PAW code, at 420 eV, with one mean-value k-point in each supercell. In every functional the cell is held at r²SCAN's lattice, and the host's sites and the distances between them are r²SCAN's. At each charge r²SCAN relaxed many starts in the small cell (sites, bonds made or broken, spins and random moves), and the best of those in the main cell. HSE06 then relaxed the best few at the charges that might be stable, with further starts where a carrier might settle on one atom. Charged cells have Kumagai and Oba's correction (Phys. Rev. B 89, 195205), by our own code, with the static permittivity. Band edges are the perfect crystal's in the same functional, a hybrid's from a coarse mesh plus r²SCAN's change to a fine one, and they aren't shifted to the measured gap. As a check of the size, r²SCAN's lowest structures were relaxed again in the large cell. There is no spin–orbit coupling, dispersion term or vibrational energy. Each run's spin is collinear and fixed. Open shells with no net spin were tried only on dangling bonds in a covalent crystal, or where some moments had turned over by themselves. Holes on separate anions were mostly tried only with parallel spins, so their net spin is undecided.", "known_error": "Against 60 measured levels of pairs, most of them in Si and none a deep one in an oxide, this method's HSE06 missed by 0.09 eV on average and by at most 0.42, so close levels or spins may be in the wrong order, and 14 of the 60 came out metastable or at or beyond a band's edge. Against 18 measured binding energies HSE06 missed by 0.21 eV on average and by at most 0.74, nearly always binding too strongly. Other functionals' values weren't checked against measurements. Levels in wide-gap oxides and nitrides are probably less sure, since they move with the share of exact exchange. The large cell moved about 95% of r²SCAN's levels and bindings by 0.09 eV or less, though it tends to move a layered host's further. Searching 61 defects again, with three times the random moves, found a lower state in HSE06 for 5 of them, by 0.2 to 0.5 eV, and at 7 of 183 stable charges.", "definitions": "Each charge has the lowest sites, shape and spin that were found for it, so a level may join states on unlike sites. Levels are thermodynamic. Stable charges, structures and unlabelled values are HSE06's. A level at or just beyond an edge is of a localised state, and may lie inside the real gap, above all where HSE06's is too narrow. Another functional's values are for the same charges, from its own valence band, and may lie outside its own gap. They're left out where no such state was obtained in it, or its lowest isn't counted. A state isn't counted if a carrier has over 30% of its weight spread on the far half of the atoms, so shallow, hydrogen-like levels are missing, and such a donor or acceptor shows as charged across the gap. Nor is one in which the host breaks down at an extreme charge, by joining its anions with more holes than the parts bring or by further atoms leaving their sites, though most that have a milder charge's shape do count, as do most pairs with v_O at +2. Such states weren't searched in full. A state's energy is its cell's less the perfect cell's, with its electrons exchanged at the valence band's top and no reservoir for its atoms. Its nearest atoms are in Å from its middle. An atom's moment is the spin in its share of the cell, which can be a neighbour's dangling bond's. A small v is a vacancy.", "notes_with_values_in_HSE06_unless_they_name_another_method": ["Some of these results are doubtful; see the notes after them."], "band_gap_eV": {"HSE06": 3.38, "r2SCAN": 2.22}, "stable_charges_in_HSE06": [2, 1, 0], "charge_transition_levels": [{"transition": "(+2/+1)", "above_valence_band_eV": {"HSE06": 3.02}, "below_conduction_band_in_HSE06_eV": 0.37}, {"transition": "(+1/0)", "above_valence_band_eV": {"HSE06": 3.17}, "below_conduction_band_in_HSE06_eV": 0.22}], "states": [{"method": "HSE06", "charge": 2, "stable_for_fermi_levels_eV": [0.0, 3.02], "net_spin_μB": 0, "structure": "A 3-fold site of O is empty.", "energy_eV": {"HSE06": 563.243}, "of_which_Kumagai_Oba_correction_eV": -0.055, "nearest_atoms": ["Ti -1.06 -1.06 -1.67", "Ti -1.06 -1.07 1.67", "Ti 1.62 1.61 0.00", "O -1.67 -1.68 0.00", "O 0.48 2.23 -1.43", "O 0.48 2.23 1.43", "O 2.24 0.48 -1.43", "O 2.24 0.48 1.43"]}, {"method": "HSE06", "charge": 1, "stable_for_fermi_levels_eV": [3.02, 3.17], "net_spin_μB": 1, "structure": "A 3-fold site of O is empty. Its largest moments, in μB, are 0.70 on Ti.", "energy_eV": {"HSE06": 566.259}, "of_which_Kumagai_Oba_correction_eV": -0.026, "nearest_atoms": ["Ti -1.06 -1.06 1.67", "Ti -1.06 -1.06 -1.68", "Ti 1.62 1.62 -0.01", "O -1.66 -1.66 -0.01", "O 0.48 2.23 -1.43", "O 2.24 0.48 -1.43", "O 0.49 2.25 1.42", "O 2.25 0.49 1.42", "Ti -0.89 -0.89 4.50"], "next_state_found": {"method": "HSE06", "higher_by_eV": {"HSE06": 0.16}, "net_spin_μB": 1, "structure": "A 3-fold site of O is empty. Its largest moments, in μB, are 0.73 on Ti."}}, {"method": "HSE06", "charge": 0, "stable_for_fermi_levels_eV": [3.17, 3.38], "net_spin_μB": 2, "structure": "A 3-fold site of O is empty. Its largest moments, in μB, are 0.73 on Ti and 0.70 on Ti.", "energy_eV": {"HSE06": 569.426}, "of_which_Kumagai_Oba_correction_eV": 0, "nearest_atoms": ["Ti -1.06 -1.06 1.67", "Ti -1.06 -1.06 -1.68", "Ti 1.62 1.63 -0.01", "O -1.65 -1.66 -0.01", "O 2.22 0.49 -1.43", "O 0.48 2.24 -1.43", "O 2.25 0.50 1.42", "O 0.49 2.25 1.42", "Ti 3.68 -0.90 -1.47", "Ti -0.89 -0.88 4.50"]}], "search": {"charges_tried": [-2, -1, 0, 1, 2], "r2SCAN_relaxations_in_the_small_cell": 190, "r2SCAN_relaxations_in_the_main_cell": 8, "HSE06_relaxations": 10}, "host_crystal": {"lattice": "relaxed in r²SCAN", "primitive_cell_Å": ["0.0000 0.0000 2.9535", "4.5969 0.0000 0.0000", "0.0000 4.5969 0.0000"], "atoms_Å": ["Ti 0.0000 0.0000 0.0000", "Ti 2.2985 2.2985 1.4767", "O 1.4004 1.4004 0.0000", "O 3.1965 3.1965 0.0000", "O 0.8980 3.6989 1.4767", "O 3.6989 0.8980 1.4767"], "static_permittivity_in_r2SCAN_xx_yy_zz": ["taken as 300, since a polar vibration is very soft", "taken as 300, since a polar vibration is very soft", "taken as 300, since a polar vibration is very soft"], "supercells": {"small": {"atoms": 78, "nearest_image_Å": 9.7}, "main": {"atoms": 144, "nearest_image_Å": 12.8, "matrix": [[3, 0, 2], [-3, 2, 0], [-3, 0, 2]], "k_point": [0.23, -0.23, 0.25]}, "large": {"atoms": 324, "nearest_image_Å": 16.4}}}, "notes_on_the_results": {"notes_with_values_in_HSE06_unless_they_name_another_method": ["This host has a very soft polar vibration, so its defects' energies depend more than most on the cell and the lattice.", "In HSE06 the host traps a hole by itself, 0.20 eV from the band's edge, so a further one that a defect holds no more than 0.05 eV deeper isn't counted.", "In HSE06 the host traps an electron by itself, 0.10 eV from the band's edge, so a further one that a defect holds no more than 0.05 eV deeper isn't counted."]}, "run_times": ["search of many r²SCAN relaxations, four at a time, in the small cell, 5 runs (77 atoms): 574 to 1,486 s each on 16 vCPUs (AMD EPYC).", "r²SCAN relaxation, in the main cell, 9 runs: 44 to 215 s each on 8 vCPUs (AMD EPYC).", "HSE06 band edges, in the primitive cell (6 atoms): 9 s on 32 vCPUs (AMD EPYC).", "r²SCAN band edges, in the primitive cell, 2 runs (6 atoms): 6 to 11 s each on 32 vCPUs (AMD EPYC).", "HSE06 relaxation, in the main cell, 11 runs: 6 to 27 s each on one H100.", "r²SCAN relaxation, in the large cell: 66 s on 32 vCPUs (AMD EPYC).", "r²SCAN relaxation, in the large cell: 7 s on one H100."]}